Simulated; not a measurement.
{"formula": "BaCuF6", "space_group": "R-3m", "property": "relaxed structure and formation energy", "method": {"name": "r²SCAN", "program": "dft", "known_error": "On oxides and halides in our tests, it missed measured formation enthalpies by 0.07 eV per atom and volumes by 1% on average. Its competing phases and elements may have used any of our builds. Put on one zero, their energies agreed within 0.13 meV per atom in nine of ten, but about one magnetic run in fifty ended in another state."}, "notes": ["The hull is built from a list of measured and predicted phases of these elements, in the same method. Most of those were relaxed by a learned potential and then loosely by DFT, which in a few left the potential's cell as it was.", "In our tests the cohesive energies of 22 transition metals missed by 0.4 eV per atom on average, and a compound carries its elements' errors in proportion.", "The states at the Fermi level are averaged over about 0.1 eV.", "The formation energy is relative to bcc Ba, fcc Cu and F₂ molecules.", "Our list of phases has no other structure of this formula, so none was compared.", "Without a U, r²SCAN can turn an insulating oxide or halide with moments into a metal.", "r²SCAN can give a metal moments that are too large, or that the real one lacks, and can choose the wrong order."], "caution": "Some of these results are doubtful; see the notes after them.", "structure": {"cell": {"a": 7.373, "c": 6.968}, "sites": [["Ba", "3a", 0, 0, 0], ["Cu", "3b", 0, 0, 0.5], ["F", "18h", 0.114, 0.886, 0.6572]], "relaxed_in": "r²SCAN", "before_relaxation": {"source": "a calculated one, made by putting other elements into a structure from the Materials Project or the Crystallography Open Database and relaxing it with the learned potential PET-OMat", "space_group": "R-3m", "cell": {"a": 7.481, "c": 7.092}, "sites": [["Ba", "3a", 0, 0, 0], ["Cu", "3b", 0, 0, 0.5], ["F", "18h", 0.1139, 0.8861, 0.6582]]}}, "values": {"formation_energy_eV_per_atom": -2.456, "energy_above_hull_meV_per_atom": 11, "cohesive_energy_eV_per_atom": 3.86, "band_gap_eV": 0.0, "states_at_fermi_level_per_eV_per_atom": 0.56, "unenhanced_sommerfeld_coefficient_mJ_per_K2_per_mol_of_atoms": 1.32, "density_g_per_cm3": 4.78, "volume_Å3_per_atom": 13.67, "magnetic_order": "ferromagnetic", "kind_of_order_is_decided_in_this_method": false, "net_moment_μB_per_formula_unit": 1.0, "dimensions_of_bonding": 3, "is_polar": false, "nearest_neighbours_Å": {"Cu–F": 1.82, "Ba–F": 2.8}, "neighbours": {"Ba": "12 F at 2.80 Å", "Cu": "6 F at 1.82 Å [CuF₆ octahedron]", "F": "1 Cu at 1.82 Å and 2 Ba at 2.80 Å"}, "shortest_distances_of_other_pairs_Å": {"Ba–Cu": 3.48}, "lowest_mixture_of_other_formulas": [{"formula": "Ba3Cu2F12", "space_group": "Pnnm", "share_of_atoms": 0.708, "formation_energy_eV_per_atom": -3.083, "structure_is_by_analogy": true}, {"formula": "CuF3", "space_group": "R-3c", "share_of_atoms": 0.167, "formation_energy_eV_per_atom": -1.662, "structure_is_from": "our own calculations"}, {"formula": "F2", "space_group": "C2/c", "share_of_atoms": 0.125, "formation_energy_eV_per_atom": -0.048, "structure_is_from": "the Materials Project"}], "energy_above_that_mixture_meV_per_atom": 11}, "notes_on_the_results": {"notes": ["A learned potential took the relaxation's first steps, and DFT finished it. Its relaxation looked for no distortion of lower symmetry, except any that an order of spins or orbitals brings. A separate calculation of its harmonic phonons, in the same method, gave an imaginary mode. That may mean that the crystal would distort at 0 K, but in a metal or a magnet it can also be only an error of that calculation. These values are for the structure as given.", "Through its 12 F, Ba shares faces with 2 Cu, edges with 6 Ba, and corners with 6 Cu. Through its 6 F, Cu shares faces with 2 Ba, and corners with 6 Ba.", "The relaxed crystal is itself among the listed phases, one from Alexandria.", "The magnetic order is undecided, since the lowest states are too close to rank with confidence.", "The Cu ions lie on a symmetry axis and, by a rough count from the net moment, may have their d level partly filled. Uniform strains that split it led to no clearly lower state, but no run started from a Jahn–Teller distortion that alternates from ion to ion. So r²SCAN could have missed a gap that needs such a distortion, or an order of the orbitals or charges."]}, "run_times": {"relaxation_and_ground_state": ["The learned potential PET-MAD, first guess at the structure, which DFT may not use (8 atoms): 11 s on 4 vCPUs (AMD EPYC).", "r²SCAN single point, 11 runs: from 7 s (8 atoms, 100 k-points, spin-polarised) to 12 s (16 atoms, 175 k-points, spin-polarised, light settings) on 4 vCPUs (AMD EPYC), summing to 97 s.", "r²SCAN single point, 6 runs (spin-polarised): from 8 s (16 atoms, 216 k-points, light settings) to 18 s (32 atoms, 80 k-points, light settings) on 16 vCPUs (AMD EPYC), summing to 67 s.", "r²SCAN relaxation (8 atoms, 325 k-points, spin-polarised, 5 steps): 7 s on 16 vCPUs (AMD EPYC).", "r²SCAN single point with band energies, 2 runs (8 atoms, 10×10×10 k-mesh, spin-polarised): 7 s (bands at 3 k-points) and 19 s (bands at 248 k-points) on 16 vCPUs (AMD EPYC).", "Together these used 34 vCPU-minutes."]}}